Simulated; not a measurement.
{"series": "Capture at the levels of Al_Hf in Hf₀.₅Zr₀.₅O₂ in hafnia's polar orthorhombic form, with Hf and Zr in alternate (001) planes", "what_changes": "the charge", "about": "These values are gathered from the members' own records, and the series may have further members that aren't given here. A pair of members is compared in the methods that have both. The methods disagree on it if two put it in opposite orders, each by more than any stated margin, and it's otherwise too close to tell if one is within that margin. Signs are counted likewise. A percentage is null where the mean size is within the margin. Agreement between methods doesn't show that they're right.", "quantities": [{"quantity": "the level above the valence band, in eV", "methods_and_checks": ["DFT, in supercells of 120 to 224 sites, with the screened hybrid HSE06, r²SCAN with 1/ε∞ of exact exchange (DD-r²SCAN), the middle-range hybrid HISS and plain r²SCAN. Each has its own band edges and its own curves, along the line between the two charges' minima. A small v is a vacancy. HSE06's levels passed their lab check, missing 55 measured ones, mostly in Si, Ge and GaN, by 0.13 eV on average (10% of the gap), while HISS's and r²SCAN's failed it. HSE06's differences within a host missed by 0.14 eV, nearly their own mean size, its only three in oxides were about 0.4 eV too shallow, and no gate oxide or silicon nitride was checked."], "members": [{"member": "(+1/0)", "note": "Its own record has further notes. It's outside the gap in r²SCAN. The search for starts, in HSE06 or r²SCAN, met a state well under its own lowest Al_Hf(+1), at this charge or another, in which the host had rearranged further or another defect had formed. That state wasn't taken as a start. The search for starts, in HSE06 or r²SCAN, met a state well under its own lowest Al_Hf(0), at this charge or another, in which the host had rearranged further or another defect had formed. That state wasn't taken as a start.", "HSE06": 0.52, "DD-r²SCAN": 0.9, "r²SCAN": -0.17}, {"member": "(0/-1)", "note": "Its own record has further notes. The search for starts, in HSE06 or r²SCAN, met a state well under its own lowest Al_Hf(0), at this charge or another, in which the host had rearranged further or another defect had formed. That state wasn't taken as a start.", "HSE06": 1.05, "DD-r²SCAN": 1.48, "HISS": 1.62, "r²SCAN": 0.39}], "agreement": {"margin": 0.03, "all methods": {"on_each_pair's_order": {"disagree": 0}}, "DD-r²SCAN against HSE06": {"on_each_member's_sign": {"agree": 2, "disagree": 0}, "on_each_pair's_order": {"disagree": 0}, "mean_difference": 0.405, "mean_absolute_difference_as_percent_of_the_mean_size": 51.6, "mean_absolute_difference_in_changes_between_members_as_percent_of_their_mean_size": 9.4}, "r²SCAN against HSE06": {"on_each_pair's_order": {"disagree": 0}, "mean_difference": -0.675, "mean_absolute_difference_as_percent_of_the_mean_size": 86.0, "mean_absolute_difference_in_changes_between_members_as_percent_of_their_mean_size": 5.7}}}, {"quantity": "the mean of the two charges' relaxation energies, in eV", "methods_and_checks": ["DFT, in supercells of 120 to 224 sites, with the screened hybrid HSE06, r²SCAN with 1/ε∞ of exact exchange (DD-r²SCAN), the middle-range hybrid HISS and plain r²SCAN. Each has its own band edges and its own curves, along the line between the two charges' minima. A small v is a vacancy. These missed their lab check: 20 in HSE06, mostly in GaN, were too large by 0.17 eV on average (53% of their mean), as an offset and not a factor, though changes within a host were good to 28%."], "members": [{"member": "(+1/0)", "note": "Its own record has further notes. HSE06's, DD-r²SCAN's and r²SCAN's rest on an extended curve.", "HSE06": 1.29, "DD-r²SCAN": 1.39}, {"member": "(0/-1)", "note": "Its own record has further notes. HSE06's and r²SCAN's rest on an extended curve.", "HSE06": 1.39, "DD-r²SCAN": 1.45, "HISS": 1.6, "r²SCAN": 1.12}]}, {"quantity": "the classical barrier to capturing a hole, in eV, where the level is in the gap and the curves give one under 2.5", "methods_and_checks": ["DFT, in supercells of 120 to 224 sites, with the screened hybrid HSE06, r²SCAN with 1/ε∞ of exact exchange (DD-r²SCAN), the middle-range hybrid HISS and plain r²SCAN. Each has its own band edges and its own curves, along the line between the two charges' minima. A small v is a vacancy. These missed their lab check: half of 16 in HSE06 were 0.12 to 2.3 eV where the measured activation energy is under 0.09, so a high one doesn't show that the real capture is slow."], "members": [{"member": "(+1/0)", "note": "Its own record has further notes. HSE06's and DD-r²SCAN's rest on an extended curve.", "DD-r²SCAN": 0.02}, {"member": "(0/-1)", "note": "Its own record has further notes. HSE06's, DD-r²SCAN's and r²SCAN's rest on an extended curve.", "HSE06": 0.01, "DD-r²SCAN": 0.0, "HISS": 0.0, "r²SCAN": 0.09}]}]}